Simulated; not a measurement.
{"formula": "Tl2SnO3", "space_group": "Pnma", "property": "spin–orbit splittings at the band edges", "method": {"name": "r²SCAN with spin–orbit coupling", "program": "dft", "known_error": "In our tests on 11 semiconductors with no atom heavier than tellurium, r²SCAN's split-off energies were typically 5% under the measured ones (in Carrier and Wei, arXiv:cond-mat/0403409), while its gaps are usually too narrow, and its spin splittings have had only one test against measurement (Sakano et al., arXiv:1205.3005)."}, "notes": ["The bands, and so the gap, were made self-consistent with spin–orbit coupling, with no atom moved.", "The crystal has an inversion, which with time reversal keeps every level twofold, so no band's spins are split.", "Coordinates of k are in the reciprocal axes of the conventional cell.", "The remaining notes are on the crystal's structure and ground state.", "The gap in r²SCAN is typically 20 to 30% too narrow, by our tests."], "structure": {"cell": {"a": 10.265, "b": 3.247, "c": 12.603}, "sites": [["Tl", "4c", 0.1416, 0.25, 0.1063], ["Tl", "4c", 0.2975, 0.25, 0.3469], ["Sn", "4c", 0.0348, 0.25, 0.6102], ["O", "4c", 0.049, 0.25, 0.3115], ["O", "4c", 0.2046, 0.25, 0.692], ["O", "4c", 0.3945, 0.25, 0.0123]], "relaxed_in": "r²SCAN", "starting_structure": "a calculated one from the Materials Project"}, "values": {"r²SCAN_gap_without_the_coupling_eV": 1.47, "r²SCAN_gap_with_the_coupling_eV": 1.39, "valence_top_at": "near k = (0.22, 0.47, 0.01)", "conduction_bottom_at": "Γ", "valence_spin_splitting_meV": 0, "valence_spin_splitting_coefficient_α_eV_Å": 0, "conduction_spin_splitting_meV": 0, "conduction_spin_splitting_coefficient_α_eV_Å": 0}, "ground_state": {"method": "r²SCAN", "program": "dft", "energy_above_hull_meV_per_atom": 0, "magnetic_order": "none"}, "notes_on_the_results": {"notes": ["Without the coupling, neither edge is a threefold level that lies clear of the other bands, so no split-off energy is given."]}, "run_times": {"this_property": ["r²SCAN+SOC single point with band energies (24 atoms, 24 k-points, with a search for the band edges over many further k-points): 28 s on 16 vCPUs (AMD EPYC)."]}}